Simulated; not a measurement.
{"formula": "AgCuGa2Se4", "space_group": "I-4", "property": "point defect", "of": {"defect": "Ga vacancy", "site": ["Ga", "2d", 0, 0.5, 0.75]}, "method": {"name": "HSE06 supercell at one k-point, with the atoms held where r²SCAN left them after a search in PBEsol, and corrected for its size", "program": "VASP 6.6.1, with our DFT code for the band gap and the permittivities, and pydefect 0.10.1 for the correction"}, "notes": ["VASP then ran HSE06 on six of the defect's structures and on the perfect cell, with the atoms held. Those are the states that were stable in r²SCAN or might become so, and the hybrid hasn't tested any other charge. The valence-band top is the perfect cell's highest level, moved by r²SCAN's step from its k-point to the true top, and the gap of 1.3 eV is HSE06's by our DFT code.", "The remaining notes are on the crystal's structure and ground state.", "r²SCAN puts Cu's and Ag's filled d levels too high, so such a compound's gap is typically 0.6 to 1.1 eV too narrow, and can close."], "caution": "Some of these results are doubtful; see the notes after them.", "structure": {"cell": {"a": 5.785, "c": 11.144}, "sites": [["Ag", "2a", 0, 0, 0], ["Cu", "2c", 0, 0.5, 0.25], ["Ga", "2b", 0, 0, 0.5], ["Ga", "2d", 0, 0.5, 0.75], ["Se", "8g", 0.2352, 0.2361, 0.3682]], "relaxed_in": "r²SCAN", "starting_structure": "a calculated one from the Materials Project"}, "values": {"host_band_gap_eV": 1.31, "stable_charges": [0, -1, -2, -3], "further_charges_may_be_stable": true, "transition_levels": [{"charges": "0/-1", "above_valence_band_eV": null, "below_conduction_band_eV": null}, {"charges": "-1/-2", "above_valence_band_eV": null, "below_conduction_band_eV": null}, {"charges": "-2/-3", "above_valence_band_eV": null, "below_conduction_band_eV": null}]}, "ground_state": {"method": "r²SCAN", "program": "our DFT code", "energy_above_hull_meV_per_atom": 11, "magnetic_order": "none"}, "notes_on_the_results": {"notes": ["Charges from +1 to −3 were calculated, in a supercell of 48 atoms whose images lie 10.7 Å apart. There, at one mean-value k-point, away from Γ, VASP relaxed 26 defect structures with PBEsol, and then, with r²SCAN, the best at each charge that the defect held. A relaxation stops, often at its first step in the second functional, once it is predicted to gain under 4 meV more in the first or 8 meV in the second, and that gain is counted. One that runs out of steps may have up to 50 meV left. The size correction (after Kumagai and Oba) uses a static permittivity of 11.4 to 11.9 by axis. Of two sites it is on the one that is lowest at a charge of −3, by 0.08 eV in PBEsol. Its other charges were started only there, and on another site its levels may differ.", "A carrier that is widely spread in r²SCAN isn't shown to be localised in the hybrid. In so small a cell its exchange with itself and the size correction then make its level too deep, so that isn't settled. In our tests such acceptors came out 0.15 to 0.35 eV deeper than measured.", "A hybrid can put a charge's structures and spins in another order than r²SCAN does, and tends to favour bonds between anions. So any other one that r²SCAN had relaxed was to be repeated too, if by r²SCAN's differences of energy it would come within 0.2 eV of being stable in HSE06, or within 0.8 eV where it has more such bonds than r²SCAN's choice. That added one run, at a charge of −1. For the charge of −1, a state with one more such bond and no unpaired electron lies 0.08 eV below the first one that HSE06 ran, and takes its place. r²SCAN had put it 0.14 eV above its own choice.", "As the Fermi level rises through the gap, the defect's charge goes from 0 to −1, then −2, then −3. (0/−1) isn't settled, and came out 0.38 eV above the valence-band top and 0.92 eV below the conduction-band bottom.", "At a charge of −3, its 4 nearest Se (at first 2.44 Å away) move about 0.15 Å inwards. At a charge of −2, with one unpaired electron and 50% of the atoms' spin on two Se and two Cu, its 4 nearest Se (at first 2.44 Å away) move about 0.15 Å inwards. At a charge of −1, its 4 nearest Se (at first 2.44 Å away) move by 0.1 to 0.6 Å inwards, and two Se have formed a bond of 2.46 Å. At a charge of 0, with one unpaired electron and 50% of the atoms' spin on one Se and two Cu, its 4 nearest Se (at first 2.44 Å away) move by up to 0.7 Å inwards, and two Se have formed a bond of 2.46 Å.", "At a charge of −1 or above, the vacancy's holes can bond the anions around it in many ways. So further starting structures brought those anions together, or moved one towards the empty site. The most promising new structures, if any, were also relaxed in r²SCAN, and count where it finds them clearly lower. A still lower one isn't ruled out. That near the conduction-band bottom, and at so high a charge, (−2/−3) may not lie in the gap at all, given the error of the correction for the cell's size.", "The study in r²SCAN has these doubts, which the hybrid hasn't tested. With the Fermi level at the conduction-band bottom, Cu on Ga's site and a distant vacancy of Cu together cost 1.3 eV less, so there this vacancy may turn into such a pair.", "Separate calculations, on this crystal or similar ones, suggest that, at a charge of 0, −1, −2 or −3, the vacancy may have a lower structure than this search found, in which an atom of another element has left its own site for the empty one. So the values that this is estimated to change most aren't given, and others may be off by some tenths of an eV. The other values and notes are for the structures that were found, which may persist behind a barrier that wasn't calculated."], "on_the_method": {"known_error": "This sort of defect wasn't checked systematically, but donors' levels deeper than 0.1 eV were 0.3 eV from measured ones on average, and anion vacancies' 0.5 eV."}}, "run_times": {"this_property": ["Our DFT code, r²SCAN single point (8 atoms, 4×4×4 k-mesh): 13 s on 4 vCPUs (Intel Xeon).", "Our DFT code, HSE06 single point with band energies (8 atoms, 75 k-points, bands at 1 k-point): 63 s on 16 vCPUs (Intel Xeon).", "Our DFT code, r²SCAN single point with band energies (8 atoms, 5×5×5 k-mesh, bands at 4 k-points): 13 s on 4 vCPUs (Intel Xeon).", "Our DFT code, r²SCAN DFPT Γ-point phonons, permittivity and Born charges with their ground state (8 atoms, 200 k-points, further k-points of its own for the field's response): 2.5 min on 16 vCPUs (AMD EPYC).", "pydefect, finite-size charge corrections, 36 runs: 1 to 3 s each on 4 vCPUs, summing to 76 s.", "Its runs, timed or not, include those on the perfect crystal, and the semilocal search for the defect's structures."]}}